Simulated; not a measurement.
{"formula": "La3Y4", "space_group": "I4/mmm", "property": "plasma frequency and Fermi velocity", "method": {"name": "r²SCAN", "program": "The DFT code and BoltzTraP2 26.3.1", "known_error": "In our tests on 28 metals, its plasma frequencies missed the measured ones by 13% in the median and were mostly too high, most of all in the magnets Fe and FeSn, at 1.7 and 2.6 times the measured."}, "notes": ["BoltzTraP2 interpolated the bands from 840 irreducible k-points. The sums over the Fermi surface are at 300 K, without spin–orbit coupling. The plasma frequency is Drude's, unscreened. All electrons are taken to have one mean free path λ, which isn't calculated. Correlations that make electrons heavier are left out.", "These are the figures of the magnetic order that is given, and can change much with that order.", "The remaining notes are on the crystal's structure and ground state.", "r²SCAN can give a metal moments that are too large, or that the real one lacks, and can choose the wrong order."], "values": {"plasma_frequency_eV": 2.59, "rms_fermi_velocity_1e5_m_per_s": 3.14, "resistivity_times_mean_free_path_1e-16_ohm_m2": 24.5, "lowest_plasma_frequency_eV": 0.81, "highest_plasma_frequency_eV": 3.12, "resistivity_times_mean_free_path_along_best_axis_1e-16_ohm_m2": 16.9, "resistivity_times_mean_free_path_along_worst_axis_1e-16_ohm_m2": 217}, "structure": {"cell": {"a": 3.735, "c": 35.825}, "sites": [["La", "2a", 0, 0, 0], ["La", "4e", 0, 0, 0.2864], ["Y", "4e", 0, 0, 0.1391], ["Y", "4e", 0, 0, 0.4301]], "relaxed_in": "r²SCAN", "starting_structure": "a calculated one from the Alexandria database"}, "ground_state": {"method": "r²SCAN", "program": "dft", "energy_above_hull_meV_per_atom": 26, "magnetic_order": "antiferromagnetic"}, "notes_on_the_results": {"notes": ["The plasma frequency is 3.12 eV in the ab plane and 0.81 along c, with a root mean square of 2.59. On their own k-mesh, these sums have 0.93 states per eV and atom at the Fermi level.", "The resistivity times λ is 16.9 × 10⁻¹⁶ Ω m² in the ab plane and 217 along c, with a harmonic mean of 24.5."]}, "run_times": {"this_property": ["r²SCAN single point with band energies, 10 runs (14 atoms, 196 k-points, spin-polarised): from 37 s (bands at 30 k-points) to 2.9 min (bands at 320 k-points) on 16 vCPUs (AMD EPYC), summing to 18 min.", "BoltzTraP2, band interpolation and Boltzmann transport, 5 runs (14 atoms, 36 bands): from 6 s (30 irreducible k-points) to 21 s (840 irreducible k-points) on 4 vCPUs (AMD EPYC), summing to 51 s.", "Together these used 4.9 vCPU-hours."]}}